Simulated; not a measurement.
{"formula": "Ag14ZnIn", "space_group": "Amm2", "property": "relaxed structure and formation energy", "method": {"name": "r²SCAN", "program": "dft", "known_error": "On alloys and other crystals with few anions or none in our tests, it missed measured formation enthalpies by 0.05 eV per atom and volumes by 1.5% on average. Its competing phases and elements may have used any of our builds. Put on one zero, their energies agreed within 0.13 meV per atom in nine of ten, but about one magnetic run in fifty ended in another state."}, "notes": ["A learned potential took the relaxation's first steps, and DFT finished it. No distortion of lower symmetry was looked for, except any that an order of spins or orbitals brings, so the crystal may be unstable against one.", "The hull is built from a list of measured and predicted phases of these elements, in the same method. Most of those were relaxed by a learned potential and then loosely by DFT, which in a few left the potential's cell as it was.", "In our tests the cohesive energies of 22 transition metals missed by 0.4 eV per atom on average, and a compound carries its elements' errors in proportion.", "The states at the Fermi level are averaged over about 0.1 eV.", "A label such as Ag1 counts that element's sites, in the structure's order.", "The formation energy is relative to fcc Ag, hcp Zn and tetragonal In.", "Our list of phases has no other structure of this formula, so none was compared."], "structure": {"cell": {"a": 9.521, "b": 5.874, "c": 9.947}, "sites": [["Ag", "2a", 0, 0, 0.0002], ["Ag", "2a", 0, 0, 0.5], ["Ag", "4c", 0.2459, 0, 0.1696], ["Ag", "4c", 0.2513, 0, 0.6705], ["Ag", "4d", 0, 0.2486, 0.7506], ["Ag", "4e", 0.5, 0.2486, 0.0911], ["Ag", "8f", 0.2503, 0.2464, 0.9197], ["Zn", "2b", 0.5, 0, 0.8414], ["In", "2b", 0.5, 0, 0.341]], "relaxed_in": "r²SCAN", "before_relaxation": {"source": "a calculated one from the Alexandria database", "space_group": "Amm2", "cell": {"a": 9.555, "b": 6.122, "c": 9.848}, "sites": [["Ag", "2a", 0, 0, 0], ["Ag", "2a", 0, 0, 0.4975], ["Ag", "4c", 0.2459, 0, 0.176], ["Ag", "4c", 0.2514, 0, 0.6737], ["Ag", "4d", 0, 0.2468, 0.7493], ["Ag", "4e", 0.5, 0.2468, 0.1041], ["Ag", "8f", 0.2506, 0.2437, 0.9241], ["Zn", "2b", 0.5, 0, 0.8527], ["In", "2b", 0.5, 0, 0.3557]]}}, "values": {"formation_energy_eV_per_atom": -0.007, "energy_above_hull_meV_per_atom": 16, "cohesive_energy_eV_per_atom": 2.76, "band_gap_eV": 0.0, "states_at_fermi_level_per_eV_per_atom": 0.31, "unenhanced_sommerfeld_coefficient_mJ_per_K2_per_mol_of_atoms": 0.73, "density_g_per_cm3": 10.09, "volume_Å3_per_atom": 17.38, "magnetic_order": "none", "dimensions_of_bonding": 3, "is_polar": true, "nearest_neighbours_Å": {"Ag–Ag": 2.87, "Ag–In": 2.88, "Ag–Zn": 2.88}, "neighbours": {"Ag1, Ag2 and Ag5": "12 Ag at 2.88 to 2.95 Å [anticuboctahedron]", "Ag3": "11 Ag at 2.88 to 2.94 Å and 1 In at 2.96 Å [cuboctahedron]", "Ag4": "11 Ag at 2.87 to 2.94 Å and 1 Zn at 2.91 Å [cuboctahedron]", "Ag6": "2 Zn at 2.88 and 2.89 Å, 2 In at 2.88 and 2.89 Å and 8 Ag at 2.90 to 2.95 Å [anticuboctahedron]", "Ag7": "10 Ag at 2.87 to 2.98 Å, 1 Zn at 2.89 Å and 1 In at 2.91 Å [cuboctahedron]", "Zn": "10 Ag (2 at 2.88, 6 at 2.89 and 2 at 2.91 Å) and 2 In at 2.94 Å [anticuboctahedron]", "In": "10 Ag at 2.88 to 2.96 Å and 2 Zn at 2.94 Å [anticuboctahedron]"}, "lowest_mixture_of_other_formulas": [{"formula": "Ag7In", "space_group": "Fm-3m", "share_of_atoms": 0.5, "formation_energy_eV_per_atom": -0.032, "structure_is_from": "Alexandria"}, {"formula": "Ag", "share_of_atoms": 0.312}, {"formula": "Ag2Zn", "space_group": "P-62m", "share_of_atoms": 0.188, "formation_energy_eV_per_atom": -0.038, "structure_is_from": "Alexandria"}], "energy_above_that_mixture_meV_per_atom": 16}, "notes_on_the_results": {"notes": ["No lower state came from starting with parallel spins."]}, "run_times": {"relaxation_and_ground_state": ["The learned potential PET-MAD, first guess at the structure, which DFT may not use (16 atoms): 13 s on 4 vCPUs (AMD EPYC).", "r²SCAN single point, 2 runs (16 atoms): 45 s (32 k-points, spin-polarised) and 46 s (120 k-points, light settings) on 4 vCPUs (Intel Xeon).", "r²SCAN single point, 3 runs (16 atoms): from 16 s (120 k-points, spin-polarised, light settings) to 90 s (864 k-points) on 16 vCPUs, summing to 2.2 min.", "r²SCAN relaxation, 2 runs (16 atoms, 5 steps): 24 s (144 k-points) and 2.1 min (864 k-points) on 16 vCPUs (Intel Xeon).", "r²SCAN single point with band energies (16 atoms, 180 k-points, bands at 154 k-points): 34 s on 16 vCPUs (AMD EPYC).", "Together these used 91 vCPU-minutes."]}}